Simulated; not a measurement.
{"formula": "SrScZn4", "space_group": "P6/mmm", "property": "orbital make-up of the electronic states", "method": {"name": "r²SCAN, with Löwdin's projections of the states", "program": "our DFT code", "known_error": "In our tests on 61 crystals, our DFT code and VASP agreed within 0.05 eV on a centre and 1 point on a share nine times in ten, but another choice of orbitals often changes a share by 10 to 60% of itself, and typically moves a centre by 0.1 eV, or by 0.3 for an early metal's d and 0.7 for a metal's p."}, "notes": ["Our DFT code projects the states on free atoms' orbitals, made orthogonal by Löwdin's method, and our own script averages over energy, so counts and shares are approximate.", "A shell's centre is the mean energy of the middle 80% of its filled states, over all its element's atoms, and its marks are the means around their 10% and 90% points. Its count includes its share of the bonds, so a formally empty shell has one too.", "In our tests against measurement (in arXiv:1505.05245 and arXiv:2007.11150), r²SCAN put the d states of Zn and Cd 1.6 to 3.2 eV too high.", "Energies are from the Fermi level, and states are counted down to −17 eV. A shell may have gaps between its marks, so its centre is a mean and needn't be a level. Weight in a distant band can pull a mark far out, and the centre too.", "Densities of states are of both spins, and are converged to about 5%, except beside narrow peaks and in dips. Those at the Fermi level are averaged over about 0.1 eV, so beside a steep edge they take in its tail.", "The empty d shell of Sr is projected on for the shares, and not for the counts.", "The d shells of Sr and Sc are wide enough to take in part of the neighbours' states, so their weight in the filled states and at the Fermi level can be too high."], "caution": "Some of these results are doubtful; see the notes after them.", "structure": {"cell": {"a": 4.418, "c": 7.388}, "sites": [["Sr", "1a", 0, 0, 0], ["Sc", "1b", 0, 0, 0.5], ["Zn", "4h", "1/3", "2/3", 0.3145]], "relaxed_in": "r²SCAN", "starting_structure": "a guess, made by putting other elements into another crystal's structure, and relaxing or resizing it with learned potentials"}, "values": {"filled_shells": {"Sc 3d": {"electrons_per_atom": 2.4, "centre_eV": -1.58, "lower_mark_eV": -5.3, "upper_mark_eV": -0.2}, "Zn 3d": {"electrons_per_atom": 10.0, "centre_eV": -7.23, "lower_mark_eV": -7.6, "upper_mark_eV": -6.8}}, "states_at_the_fermi_level_per_eV_per_atom": 0.45, "mean_states_per_eV_per_atom_in_ranges_from_the_fermi_level": {"−1.5 to 0 eV": 0.54, "−0.3 to 0 eV": 0.57, "0 to 0.3 eV": 0.4, "0 to 1.5 eV": 0.47}, "shares_at_the_fermi_level_percent": {"Sc 3d": 33, "Sr 4d": 26, "Zn 3d": 1, "the rest": 41}, "states_at_the_fermi_level_per_eV_per_atom_of_its_element": {"Sr 4d": 0.69, "Sc 3d": 0.89, "Zn 3d": 0.006}}, "ground_state": {"method": "r²SCAN", "program": "our DFT code", "energy_above_hull_meV_per_atom": 0, "magnetic_order": "none"}, "notes_on_the_results": {"notes": ["Within 1.5 eV of the Fermi level the density of states, per eV and atom and averaged over about 0.1 eV, is highest (0.83) at −0.40 eV. It stays above half of that from −1.03 to +0.13 eV. Within 1.5 eV of the Fermi level it is lowest (0.26) at the lower end of that range.", "The rest of the states lies in shells that aren't named, such as most elements' outer s, or in no orbital, as between the atoms. At the Fermi level it is so large that the named shells are a poor description. Most metals' empty p shells aren't projected on, so their neighbours' counts and shares take in part of that weight."]}, "run_times": {"this_property": ["Our DFT code, r²SCAN single point with density of states, 2 runs (6 atoms, 405 k-points, 2,601-point k-mesh for the density of states): 18 to 22 s each on 4 vCPUs (AMD EPYC).", "Of these, the runs added for the analysis of the shells (methods run: r²SCAN) used 88 vCPU-seconds.", "Of these, the runs added for the analysis of the Fermi level (methods run: r²SCAN) used 72 vCPU-seconds.", "A calculation may also rest on runs that weren't added for it."]}}